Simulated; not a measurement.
{"formula": "NiCr2O4", "space_group": "Fd-3m", "property": "relaxed structure and ground state", "method": {"name": "rev-vdW-DF2", "program": "VASP 6.6.1", "in_general": "The crystal is relaxed with density functional theory in VASP, a plane-wave PAW code, using rev-vdW-DF2, a nonlocal van der Waals functional, with spin. DFT starts from a learned potential's guess (PET-MAD or PET-OMat) where that lies near the starting structure, and from the starting structure too where the guess goes far. A few collinear magnetic orders are tried wherever a moment survives, and the relaxation keeps the starting symmetry unless such an order lowers it. All this is at 0 K, for perfectly ordered crystals, without zero-point energy, spin–orbit coupling or a Hubbard U. VASP gives the energies, forces and stresses, and our own optimiser moves the atoms and the cell, with the stress corrected for the finite cutoff.", "caveats": ["This functional's exchange is a GGA's, which makes a magnetic insulator's gap far too narrow, or closes it. In our test rev-vdW-DF2 gave NiCl₂ 1.0 eV, where HSE06 gave 4.2.", "The ground state's runs didn't search the filling of the open d or f shell, so a state of lower energy, perhaps with a gap, may have been missed."]}, "notes": ["This functional's exchange is a GGA's, which makes a magnetic insulator's gap far too narrow, or closes it. In our test rev-vdW-DF2 gave NiCl₂ 1.0 eV, where HSE06 gave 4.2."], "values": {"volume_Å3_per_atom": 10.08, "density_g_per_cm3": 5.34, "formation_energy_eV_per_atom": -1.729, "band_gap_eV": 0.0, "magnetic_order": "ferrimagnetic", "net_spin_moment_μB_per_formula_unit": 1.0, "largest_atomic_spin_moment_μB": 2.23}, "structure": {"origin_choice": 2, "cell": {"a": 8.264}, "sites": [["Ni", "8a", 0.125, 0.125, 0.125], ["Cr", "16d", 0.5, 0.5, 0.5], ["O", "32e", 0.2613, 0.2613, 0.2613]], "relaxed_in": "rev-vdW-DF2", "starting_structure": "a measured one from the Crystallography Open Database", "before_relaxation": {"space_group": "Fd-3m", "origin_choice": 2, "cell": {"a": 8.309}, "sites": [["Ni", "8a", 0.125, 0.125, 0.125], ["Cr", "16d", 0.5, 0.5, 0.5], ["O", "32e", 0.2615, 0.2615, 0.2615]]}}, "measured": ["Measured at 302 K: a = 8.309 Å (Ueno et al., Acta Crystallographica C, 1999; COD 2009226). The relaxed volume is 1.6% smaller. In the measured cell, the relaxed fractional coordinates put every atom within 0.01 Å of its measured place."], "notes_on_the_results": {"notes": ["Relaxed NiCr₂O₄: space group Fd-3m, 14 atoms in the primitive cell, 10.08 Å³ per atom, 5.34 g/cm³", "Neighbours: Ni has 4 O at 1.95 Å [NiO₄ tetrahedron]. Cr has 6 O at 1.98 Å [CrO₆ octahedron, angles 84 to 96°]. O has 1 Ni at 1.95 Å and 3 Cr at 1.98 Å. The shortest Cr–Cr distance is 2.92 Å, Ni–Cr 3.43 Å and Ni–Ni 3.58 Å.", "Formation energy: −1.729 eV per atom, from ferromagnetic fcc Ni (space group Fm-3m), antiferromagnetic bcc Cr (space group Im-3m) and O₂ molecules.", "Magnetism: undecided, since the lowest states are too close to rank with confidence. One has a net moment of 4.0 μB per formula unit, and the results here are for another, which is ferrimagnetic, with a net moment of 1.00 μB per formula unit (μ₀M = 0.165 T). Spins are opposed in half of the Cr–Cr pairs at 2.92 Å and in 3/4 of the Cr–Ni pairs at 3.43 Å. The moments within atomic spheres, whose radii are about 0.4 of each atom's shortest bond and so grow with it, are Ni −1.26; Cr 2.17 and −2.23; O −0.06 μB.", "This is the lowest state found from 11 collinear starts. On the structure relaxed from parallel spins, rougher runs with fewer k-points give the states these energies in meV per Ni or Cr atom, by the share of pairs that are opposed: Cr opposed to Ni (none of Cr–Cr at 2.93 Å, all of Cr–Ni at 3.43 Å and none of Ni–Ni at 3.59 Å), 0; this order (half of Cr–Cr at 2.93 Å, 3/4 of Cr–Ni at 3.43 Å and none of Ni–Ni at 3.59 Å), +9.5; 2/3 of Cr–Cr at 2.93 Å, half of Cr–Ni at 3.43 Å and half of Ni–Ni at 3.59 Å, +52. With each relaxed and with the full k-points, this state lies 0.4 meV per Ni or Cr atom below the state that parallel spins led to. The order that is lowest in the list ends 0.4 meV per Ni or Cr atom above this one. Some spins of a parallel start turned over by themselves, so there is no relaxed parallel state to compare with. The list leaves out further states, from +55 up.", "This order strains the crystal by up to 1.7% and shifts atoms by up to 0.02 Å, which is averaged out in the structure above. Before that averaging, Ni has 4 O (1 at 1.94 and 3 at 1.96 Å); 1/4 of Cr has 6 O at 1.99 Å and 3/4 has 6 O (4 at 1.97 and 2 at 1.98 Å).", "Band gap (rev-vdW-DF2): none, so it is a metal. The density of states at the Fermi level, averaged over about 0.1 eV, is 0.54 per eV per atom. Its spin polarisation is 100%, in favour of the majority spin. It is a half-metal: the minority spin has a gap of 1.29 eV, with the Fermi level 0.32 eV above the gap's lower edge."]}, "run_times": {"this_calculation": ["VASP, rev-vdW-DF2 single point, 14 runs (14 atoms): from 53 s (5×5×5 k-mesh, light settings) to 7.5 min (5×5×5 k-mesh, spin-polarised, light settings) on 16 vCPUs, summing to 39 min.", "VASP, rev-vdW-DF2 single point, 2 runs (28 atoms, 64 k-points, spin-polarised, light settings): 8.0 to 9.2 min each on 32 vCPUs (AMD EPYC).", "The learned potential PET-OMat, finite-difference Hessian to precondition DFT's relaxation, 2 runs (14 atoms): 7 to 11 s each on 4 vCPUs.", "VASP, rev-vdW-DF2 relaxation, 2 runs (14 atoms, 5×5×5 k-mesh, spin-polarised, 5 steps): 11 to 18 min each on 16 vCPUs (AMD EPYC).", "VASP, rev-vdW-DF2 single point with band energies (14 atoms, 7×7×7 k-mesh, bands at 136 k-points, spin-polarised): 17 min on 16 vCPUs (AMD EPYC).", "Together these used 32 vCPU-hours."]}}